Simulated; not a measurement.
{"formula": "ScZr4Zn", "space_group": "C2/c", "property": "electric field gradients and quadrupole couplings", "method": {"name": "r²SCAN", "program": "dft", "known_error": "In our tests on 74 crystals, 83 quadrupole couplings of various elements lay typically 10% from the measured ones, and within 25% four times in five, though small ones can be far off."}, "notes": ["The gradients are for atoms at rest. Vzz is the tensor's principal value of largest size. A coupling is the size of eQVzz/h, for the isotope's tabulated quadrupole moment Q (Stone, IAEA, INDC(NDS)-0833, 2021). A site's number counts its element's sites in the structure's order."], "caution": "Some of these results are doubtful; see the notes after them.", "structure": {"cell": {"a": 9.083, "b": 5.863, "c": 10.465, "beta": 110.68}, "sites": [["Sc", "4c", 0.25, 0.25, 0], ["Zr", "8f", 0.0716, 0.2382, 0.4525], ["Zr", "8f", 0.1913, 0.5104, 0.2429], ["Zn", "4e", 0, 0.884, 0.25]], "relaxed_in": "r²SCAN", "starting_structure": "a calculated one from the Alexandria database"}, "values": {"sites": {"Sc": {"Vzz_1e21_V_per_m2": -3.47, "asymmetry": 0.59, "Vzz_axis": "at 60° to its shortest bond (to Zn)", "isotope": "45Sc", "quadrupole_coupling_size_MHz": 18.5, "highest_NQR_line_MHz": 3.81}, "Zr1": {"Vzz_1e21_V_per_m2": -2.2, "asymmetry": 0.79, "isotope": "91Zr", "quadrupole_coupling_size_MHz": 9.36, "highest_NQR_line_MHz": 2.56}, "Zr2": {"Vzz_1e21_V_per_m2": 8.25, "asymmetry": 0.96, "isotope": "91Zr", "quadrupole_coupling_size_MHz": 35.1, "highest_NQR_line_MHz": 9.35}, "Zn": {"Vzz_1e21_V_per_m2": -4.64, "asymmetry": 0.83, "isotope": "67Zn", "quadrupole_coupling_size_MHz": 13.7, "highest_NQR_line_MHz": 3.72}}}, "ground_state": {"method": "r²SCAN", "program": "dft", "energy_above_hull_meV_per_atom": 107, "magnetic_order": "none"}, "notes_on_the_results": {"notes": ["At Zr1, Zr2 and Zn, a coarser mesh of k-points may change the gradient by up to a quarter, or by 0.04 × 10²¹ V/m² where it is small.", "Where the asymmetry is near 1, Vzz's sign and axis say little."]}, "run_times": {"this_property": ["r²SCAN single point with electric field gradients, 2 runs (12 atoms): 19 s (324 k-points) and 30 s (768 k-points) on 16 vCPUs (Intel Xeon)."]}}